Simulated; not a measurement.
{"material": "amorphous Zr₀.₉Ba₀.₁O₁.₉ on 4H-SiC", "family": "amorphous insulators on GaN and silicon carbide", "design": {"channel": "4H-SiC", "host": "Zr", "guest": "Ba", "share": 0.1, "nitrogen": 0}, "what": "one cell of amorphous Zr₀.₉Ba₀.₁O₁.₉", "formula": "Ba3Zr31O65", "method": "Quenched from the melt with the learned potential PET-MAD, which also gave the vibrations, and relaxed with its cell in r²SCAN (our DFT code). The gap with vibrations is from one snapshot, so its difference from the gap at rest is noisy. A gap is at Γ. It passes over one filled level for every 20 anions, and up to as many empty ones that are spread over fewer than ten atoms. The optical permittivity is from r²SCAN in VASP.", "check_against_measurements": {"summary": "Barriers for holes were compared with 18 photoemission values from three groups, mostly of simple oxides on GaN. A change of insulator within one group's values was 0.63 eV off, against 1.03 eV for predicting no change, but among the metal oxides alone it was hardly better than predicting no change. Barriers for electrons failed the same check (1.6 eV off, no better than no change), and oxynitrides, the interface's own dipole and the other properties are unchecked.", "properties": {"barrier for holes": {"bar": "missed, with an error in a change of 0.63 eV, where 0.5 was allowed and predicting no change gives 1.03", "least_change_taken_as_resolved": "0.65 eV"}}, "failed": {"barrier for electrons": "an error in a change of 1.63 eV, against a bar of 0.50 and 1.60 for predicting no change"}}, "known_limit": "Against 12 measured cases on GaN and SiC, ten of this method's conduction edges were within about 0.8 eV, as often high as low. MgO's was about 3 eV too low, and that of an oxide of Al and Ti 1.5 eV too high. So a change in the barrier for electrons between insulators was no better than predicting none.", "caveats": ["By our own rule, a cell is partly crystallised if its cations' strongest Bragg peak is over half a perfect crystal's. Glassy ones have 0.15 to 0.4 of it, and some lie between.", "The hybrid's gaps of these glasses can miss those of real films by about 2 eV either way. Silica's is 9.9 eV against a measured 8.9 (Afanas'ev and Stesmans, 2000), and MgO's barriers on GaN are 2.3 eV for holes and 0.1 for electrons, against a measured 1.2 and 2.8 (Supardan and colleagues, 2019)."], "quench_ps": 13.8, "partly_crystallised": false, "density_g_cm3": 5.065, "optical_permittivity_zz": 4.245, "gap_ev": {"r2scan": 4.319, "hse06": 5.389, "dielectric_dependent_pbe0": 6.017, "dielectric_dependent_pbe0_with_vibrations": 5.733}, "cations": {"Ba": {"anions_around": 6.667, "median_bond_angstrom": 2.754}, "Zr": {"anions_around": 6.548, "median_bond_angstrom": 2.13}}, "largest_force_left_ev_angstrom": 0.05, "structure_from_learned_potential": {"lattice_angstrom": [[11.217, 0.0, 0.0], [0.0, 11.217, 0.0], [0.0, 0.0, 11.217]], "sites_fractional": [["O", 0.7727, 0.5791, 0.3285], ["O", 0.9277, 0.496, 0.6569], ["O", 0.4583, 0.5459, 0.9822], ["Ba", 0.2447, 0.6026, 0.0011], ["Zr", 0.6084, 0.1678, 0.2224], ["O", 0.483, 0.5052, 0.2264], ["Zr", 0.8491, 0.1387, 0.038], ["Zr", 0.9424, 0.8561, 0.5574], ["O", 0.2498, 0.4306, 0.6267], ["O", 0.8491, 0.7831, 0.9037], ["Zr", 0.8953, 0.5443, 0.47], ["O", 0.6226, 0.3665, 0.9372], ["O", 0.7513, 0.2602, 0.6928], ["Zr", 0.5009, 0.3986, 0.0706], ["O", 0.0084, 0.1497, 0.3152], ["O", 0.0836, 0.8743, 0.2524], ["O", 0.4993, 0.6262, 0.6407], ["Zr", 0.9494, 0.9918, 0.2584], ["O", 0.9041, 0.3071, 0.1193], ["O", 0.509, 0.4034, 0.4884], ["Zr", 0.5858, 0.7722, 0.5859], ["Zr", 0.1706, 0.6834, 0.4128], ["O", 0.5311, 0.2277, 0.725], ["O", 0.6929, 0.5014, 0.7394], ["O", 0.8545, 0.9119, 0.4022], ["O", 0.3232, 0.5778, 0.3886], ["O", 0.8451, 0.8226, 0.1867], ["O", 0.6782, 0.4079, 0.1646], ["Zr", 0.4195, 0.9711, 0.416], ["O", 0.3494, 0.3322, 0.9722], ["Zr", 0.3058, 0.3517, 0.7943], ["O", 0.0805, 0.5622, 0.5085], ["Zr", 0.7084, 0.9116, 0.8153], ["O", 0.6234, 0.7314, 0.2028], ["Ba", 0.2488, 0.1857, 0.1315], ["Zr", 0.6154, 0.3805, 0.6365], ["Zr", 0.5384, 0.595, 0.8299], ["Zr", 0.8832, 0.2727, 0.2919], ["O", 0.625, 0.8543, 0.9769], ["Zr", 0.2566, 0.8786, 0.1901], ["O", 0.5383, 0.0435, 0.8669], ["O", 0.995, 0.0346, 0.5515], ["Zr", 0.4375, 0.8911, 0.9487], ["Zr", 0.6349, 0.4634, 0.3496], ["Zr", 0.822, 0.6253, 0.7785], ["Zr", 0.2615, 0.8369, 0.6657], ["O", 0.9729, 0.7115, 0.7121], ["O", 0.7992, 0.1019, 0.2162], ["O", 0.335, 0.8042, 0.3446], ["O", 0.0774, 0.7741, 0.0254], ["O", 0.6125, 0.8685, 0.4318], ["O", 0.0331, 0.2389, 0.7256], ["O", 0.5673, 0.6432, 0.4123], ["O", 0.1216, 0.8205, 0.5327], ["O", 0.2687, 0.0134, 0.5824], ["O", 0.4851, 0.0953, 0.5244], ["Zr", 0.452, 0.6742, 0.2711], ["Zr", 0.7928, 0.4394, 0.0223], ["O", 0.4317, 0.738, 0.8585], ["O", 0.2833, 0.184, 0.74], ["Zr", 0.9003, 0.3438, 0.7563], ["O", 0.7344, 0.445, 0.5095], ["O", 0.2619, 0.6612, 0.6009], ["O", 0.6592, 0.1603, 0.0487], ["O", 0.6016, 0.9419, 0.6739], ["O", 0.4605, 0.2589, 0.1849], ["O", 0.7859, 0.0637, 0.8799], ["O", 0.3055, 0.9771, 0.0448], ["O", 0.9497, 0.4057, 0.3767], ["O", 0.1673, 0.659, 0.2245], ["O", 0.3478, 0.9378, 0.7938], ["O", 0.165, 0.4624, 0.8318], ["O", 0.7019, 0.2676, 0.3517], ["O", 0.5394, 0.0276, 0.289], ["O", 0.2946, 0.0225, 0.2911], ["O", 0.9822, 0.0335, 0.0787], ["O", 0.4564, 0.4433, 0.7428], ["Zr", 0.7336, 0.7361, 0.0603], ["Zr", 0.7388, 0.7628, 0.3513], ["O", 0.6681, 0.732, 0.7556], ["O", 0.1733, 0.7195, 0.8018], ["O", 0.1045, 0.9486, 0.7624], ["O", 0.4174, 0.8453, 0.567], ["Zr", 0.1232, 0.5678, 0.6888], ["O", 0.7901, 0.7171, 0.5313], ["Zr", 0.6482, 0.1977, 0.8648], ["Zr", 0.4314, 0.0709, 0.6954], ["Zr", 0.3807, 0.5228, 0.5484], ["Ba", 0.7227, 0.0745, 0.5224], ["O", 0.8758, 0.5968, 0.1011], ["O", 0.83, 0.2819, 0.9154], ["O", 0.6966, 0.5958, 0.9505], ["O", 0.3891, 0.7702, 0.1147], ["Zr", 0.0292, 0.8185, 0.8606], ["O", 0.973, 0.6926, 0.3668], ["O", 0.9025, 0.495, 0.8793], ["Zr", 0.9975, 0.7065, 0.1823], ["Zr", 0.1194, 0.0926, 0.658], ["O", 0.8424, 0.9141, 0.6911]]}, "structure_after_r2scan": {"lattice_angstrom": [[10.972, -0.248, 0.052], [-0.248, 11.37, -0.029], [0.052, -0.029, 11.255]], "sites_fractional": [["O", 0.7618, 0.5814, 0.3332], ["O", 0.9239, 0.497, 0.6608], ["O", 0.448, 0.5366, 0.9793], ["Ba", 0.2336, 0.5976, 0.9955], ["Zr", 0.61, 0.1648, 0.216], ["O", 0.4671, 0.4944, 0.2228], ["Zr", 0.8606, 0.1451, 0.0403], ["Zr", 0.9429, 0.8588, 0.5597], ["O", 0.2418, 0.441, 0.6278], ["O", 0.8487, 0.7856, 0.9076], ["Zr", 0.8859, 0.5463, 0.4713], ["O", 0.6238, 0.3593, 0.9392], ["O", 0.774, 0.28, 0.7038], ["Zr", 0.4904, 0.3932, 0.0666], ["O", 0.0131, 0.1572, 0.3236], ["O", 0.0813, 0.8807, 0.2491], ["O", 0.4888, 0.6304, 0.6457], ["Zr", 0.9527, 0.0002, 0.2631], ["O", 0.905, 0.3161, 0.1271], ["O", 0.4996, 0.3985, 0.4926], ["Zr", 0.5887, 0.7723, 0.5891], ["Zr", 0.1671, 0.6879, 0.411], ["O", 0.5552, 0.2159, 0.7156], ["O", 0.6795, 0.5109, 0.7345], ["O", 0.8568, 0.9151, 0.4044], ["O", 0.305, 0.5695, 0.3836], ["O", 0.8417, 0.8262, 0.1863], ["O", 0.6675, 0.4113, 0.1647], ["Zr", 0.4308, 0.9632, 0.4107], ["O", 0.3216, 0.334, 0.9667], ["Zr", 0.2804, 0.3461, 0.7888], ["O", 0.0714, 0.5672, 0.5066], ["Zr", 0.7138, 0.9154, 0.8198], ["O", 0.6187, 0.7222, 0.2059], ["Ba", 0.2367, 0.1718, 0.1317], ["Zr", 0.6129, 0.3767, 0.6399], ["Zr", 0.5286, 0.5924, 0.8285], ["Zr", 0.8863, 0.2756, 0.2967], ["O", 0.6254, 0.8553, 0.9809], ["Zr", 0.2591, 0.8716, 0.1895], ["O", 0.5548, 0.04, 0.863], ["O", 0.001, 0.0373, 0.5543], ["Zr", 0.4387, 0.8864, 0.9485], ["Zr", 0.6235, 0.4596, 0.35], ["Zr", 0.8155, 0.6252, 0.7832], ["Zr", 0.2632, 0.8368, 0.6642], ["O", 0.9679, 0.7147, 0.7097], ["O", 0.8043, 0.1033, 0.2187], ["O", 0.3362, 0.7972, 0.3461], ["O", 0.0806, 0.7778, 0.0239], ["O", 0.6094, 0.8593, 0.4269], ["O", 0.066, 0.2413, 0.7386], ["O", 0.5449, 0.6265, 0.4153], ["O", 0.1211, 0.8235, 0.5318], ["O", 0.2763, 0.0102, 0.5849], ["O", 0.5, 0.0884, 0.5181], ["Zr", 0.4409, 0.663, 0.267], ["Zr", 0.7907, 0.4413, 0.0286], ["O", 0.4242, 0.7319, 0.8638], ["O", 0.3027, 0.1825, 0.7323], ["Zr", 0.9346, 0.3548, 0.7733], ["O", 0.7288, 0.4403, 0.5072], ["O", 0.2604, 0.6673, 0.59], ["O", 0.6715, 0.1594, 0.0468], ["O", 0.6144, 0.9417, 0.6704], ["O", 0.4586, 0.2446, 0.1685], ["O", 0.8036, 0.0676, 0.8814], ["O", 0.3102, 0.9697, 0.0456], ["O", 0.9454, 0.4172, 0.3729], ["O", 0.1667, 0.6707, 0.2211], ["O", 0.3549, 0.9347, 0.7941], ["O", 0.127, 0.4564, 0.822], ["O", 0.6992, 0.2683, 0.3466], ["O", 0.5485, 0.0191, 0.2791], ["O", 0.3016, 0.0128, 0.292], ["O", 0.9999, 0.0526, 0.0878], ["O", 0.448, 0.4314, 0.7452], ["Zr", 0.727, 0.7354, 0.0601], ["Zr", 0.7404, 0.7641, 0.3491], ["O", 0.6657, 0.7362, 0.7596], ["O", 0.1723, 0.7181, 0.7984], ["O", 0.1102, 0.9482, 0.7633], ["O", 0.423, 0.8499, 0.5702], ["Zr", 0.1167, 0.5736, 0.6823], ["O", 0.782, 0.7215, 0.5309], ["Zr", 0.6666, 0.1995, 0.8617], ["Zr", 0.4453, 0.0633, 0.6901], ["Zr", 0.3798, 0.5273, 0.5394], ["Ba", 0.7387, 0.0847, 0.5277], ["O", 0.8688, 0.6006, 0.105], ["O", 0.8464, 0.2879, 0.9223], ["O", 0.689, 0.5955, 0.9505], ["O", 0.3878, 0.7633, 0.1136], ["Zr", 0.031, 0.8184, 0.8592], ["O", 0.9669, 0.6975, 0.3653], ["O", 0.8968, 0.5054, 0.8855], ["Zr", 0.9941, 0.7153, 0.1811], ["Zr", 0.1314, 0.0913, 0.6609], ["O", 0.852, 0.9151, 0.6984]]}, "run_times": ["r²SCAN and HSE06 on the channel's crystal in our DFT code (8 atoms): 8 s on 16 vCPUs (Intel Xeon).", "melt, quench and vibrations of the glass with PET-MAD, 6 runs (99 atoms): 1,685 to 2,262 s each on 4 vCPUs (AMD EPYC, Intel Xeon).", "r²SCAN relaxation of the glass in our DFT code, 6 runs (99 atoms): 126 to 374 s each on 16 vCPUs (AMD EPYC).", "levels of the glass in our DFT code, once with HSE06 and twice with dielectric-dependent PBE0, 6 runs (99 atoms): 277 to 723 s each on 16 vCPUs (AMD EPYC, Intel Xeon).", "melt and quench of the insulator on the channel with PET-MAD, 10 runs (270 atoms): 706 to 1,478 s each on 16 vCPUs (AMD EPYC, Intel Xeon).", "r²SCAN relaxation of the stack in our DFT code, 10 runs (366 atoms): 231 to 493 s each on 16 vCPUs (AMD EPYC, Intel Xeon)."]}